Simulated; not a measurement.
{"formula": "La2NI3", "space_group": "C2/m", "property": "relaxed structure and formation energy", "method": {"name": "r²SCAN+rVV10", "program": "our DFT code", "known_error": "On layered crystals in our tests, it missed measured formation enthalpies by 0.08 eV per atom and volumes by 1.9% on average. Its competing phases and elements may have used any of our builds. Put on one zero, their energies agreed within 0.13 meV per atom in nine of ten, but about one magnetic run in fifty ended in another state."}, "notes": ["The values with spin–orbit coupling rest on a further run, with no atom moved. All the others leave it out. In our tests on six compounds, our DFT code and VASP differed by 0.01 eV per atom on average in the coupling's effect on the formation energy.", "The hull is built from a list of measured and predicted phases of these elements, in the same method. Most of those were relaxed by a learned potential and then loosely by DFT, which in a few left the potential's cell as it was.", "A label such as La1 counts that element's sites, in the structure's order.", "The formation energy is relative to double hcp La, N₂ molecules and solid I₂.", "The gap of a halide in r²SCAN+rVV10 is typically 25 to 35% too narrow, by our tests.", "With spin–orbit coupling a gap in r²SCAN+rVV10 is usually too narrow, so it needn't be nearer the real one than the gap without."], "caution": "Some of these results are doubtful; see the notes after them.", "structure": {"cell": {"a": 18.654, "b": 4.188, "c": 12.061, "beta": 120.65}, "sites": [["La", "4i", 0.0777, 0, 0.4548], ["La", "4i", 0.37, 0, 0.2221], ["N", "4i", 0.069, 0, 0.646], ["I", "4i", 0.1609, 0, 0.014], ["I", "4i", 0.2708, 0, 0.379], ["I", "4i", 0.4518, 0, 0.7718]], "relaxed_in": "r²SCAN+rVV10", "before_relaxation": {"source": "a calculated one from the Open Quantum Materials Database", "space_group": "C2/m", "cell": {"a": 20.615, "b": 4.211, "c": 12.911, "beta": 125.63}, "sites": [["La", "4i", 0.0706, 0, 0.4619], ["La", "4i", 0.3689, 0, 0.2251], ["N", "4i", 0.07, 0, 0.6452], ["I", "4i", 0.1683, 0, 0.006], ["I", "4i", 0.2823, 0, 0.3748], ["I", "4i", 0.4647, 0, 0.7572]]}}, "values": {"formation_energy_eV_per_atom": -1.804, "energy_above_hull_meV_per_atom": 55, "cohesive_energy_eV_per_atom": 4.74, "band_gap_eV": 1.76, "gap_is_direct": false, "least_direct_gap_eV": 1.86, "density_g_per_cm3": 5.51, "volume_Å3_per_atom": 33.77, "magnetic_order": "none", "formation_energy_with_spin_orbit_eV_per_atom": -1.793, "band_gap_with_spin_orbit_eV": 1.61, "least_direct_gap_with_spin_orbit_eV": 1.66, "dimensions_of_bonding": 2, "is_polar": false, "nearest_neighbours_Å": {"La–N": 2.36, "La–I": 3.25}, "neighbours": {"La1": "2 N at 2.36 and 2.39 Å (82° apart), 5 I (4 at 3.26 and 1 at 4.14 Å) and 7 La (1 at 3.58 and 6 at 4.02 to 4.19 Å)", "La2": "2 N at 2.52 Å (112° apart) and 5 I at 3.25 to 3.40 Å", "N": "4 La (1 at 2.36, 1 at 2.39 and 2 at 2.52 Å)", "I1": "3 La (2 at 3.34 and 1 at 3.40 Å)", "I2": "4 La (1 at 3.25, 2 at 3.26 and 1 at 4.14 Å)", "I3": "3 La (2 at 3.26 and 1 at 3.29 Å)"}, "lowest_mixture_of_other_formulas": [{"formula": "La3NI6", "space_group": "Pbca", "share_of_atoms": 0.556, "formation_energy_eV_per_atom": -1.824, "structure_is_by_analogy": true}, {"formula": "La3N2I3", "space_group": "Cmcm", "share_of_atoms": 0.444, "formation_energy_eV_per_atom": -1.748, "structure_is_from": "Alexandria"}], "energy_above_that_mixture_meV_per_atom": -13}, "notes_on_the_results": {"notes": ["DFT reaches this structure both by itself and after a learned potential has taken the relaxation's first steps. No distortion of lower symmetry was looked for, except any that an order of spins or orbitals brings, so the crystal may be unstable against one.", "Through its 2 N and 5 I, La1 shares edges with 9 La, and a corner with 1 La. Through its 2 N and 5 I, La2 shares edges with 8 La, and a corner with 1 La.", "The strongest bonds, judged by their lengths, form layers, and the shortest contact between those is I–I at 3.98 Å.", "The crystal lies 55 meV per atom above another structure of this formula, one built by analogy with a form of Gd₂NBr₃, in space group P-1. That structure has a formation energy of −1.859 eV per atom and 34.6 Å³ per atom, and is listed with 24 atoms in its primitive cell. On its own mesh of k-points, that structure's gap is 3.1 eV in r²SCAN+rVV10.", "No moments survive from a start with parallel spins.", "The band gap is indirect, from a point near k = (0, 0.5, 0.33) to the zone-boundary point k = (1, 0, 0). The least direct gap lies at a point near k = (0.93, 0, −0.23). Here k is in the reciprocal axes of the conventional cell."]}, "run_times": {"relaxation_and_ground_state": ["The learned potential PET-MAD, first guess at the structure, which DFT may not use (12 atoms): 21 s on 4 vCPUs (AMD EPYC).", "Our DFT code, r²SCAN+rVV10 single point, 3 runs (12 atoms, 24 k-points): from 17 s to 52 s (spin-polarised) on 4 vCPUs (Intel Xeon), summing to 2.0 min.", "Our DFT code, r²SCAN+rVV10 relaxation, 4 runs (12 atoms): from 7 s (24 k-points, 6 steps) to 20 s (108 k-points, 2 steps) on 16 vCPUs (AMD EPYC), summing to 45 s.", "Our DFT code, r²SCAN+rVV10 single point with band energies, 3 runs (12 atoms, 24 k-points): from 5 s (bands at 25 k-points) to 10 s (bands at 55 k-points) on 16 vCPUs (AMD EPYC), summing to 25 s.", "Our DFT code, r²SCAN+rVV10+SOC single point with band energies, 2 runs (12 atoms, 24 k-points): 16 s (bands at 14 k-points) and 16 s (with a search for the band edges over many further k-points) on 16 vCPUs (AMD EPYC).", "Together these used 37 vCPU-minutes."]}}